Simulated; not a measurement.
{"formula": "Mn5Si3", "space_group": "I4mm", "property": "plasma frequency and Fermi velocity", "method": {"name": "r²SCAN", "program": "The DFT code and BoltzTraP2 26.3.1", "known_error": "In our tests on 28 metals, its plasma frequencies missed the measured ones by 13% in the median and were mostly too high, most of all in the magnets Fe and FeSn, at 1.7 and 2.6 times the measured."}, "notes": ["BoltzTraP2 interpolated the bands from 686 irreducible k-points. The sums over the Fermi surface are at 300 K, without spin–orbit coupling. The plasma frequency is Drude's, unscreened. All electrons are taken to have one mean free path λ, which isn't calculated. Correlations that make electrons heavier are left out.", "These are the figures of the magnetic order that is given, and can change much with that order.", "The remaining notes are on the crystal's structure and ground state.", "r²SCAN can give a metal moments that are too large, or that the real one lacks, and can choose the wrong order."], "caution": "The crystal's structure or ground state is in some doubt; see the notes after the results.", "values": {"plasma_frequency_eV": 1.77, "rms_fermi_velocity_1e5_m_per_s": 1.54, "resistivity_times_mean_free_path_1e-16_ohm_m2": 26.6, "lowest_plasma_frequency_eV": 1.48, "highest_plasma_frequency_eV": 1.9, "resistivity_times_mean_free_path_along_best_axis_1e-16_ohm_m2": 22.7, "resistivity_times_mean_free_path_along_worst_axis_1e-16_ohm_m2": 39.9}, "structure": {"cell": {"a": 5.178, "c": 7.163}, "sites": [["Mn", "2a", 0, 0, 0], ["Mn", "8c", 0.2466, 0.2466, 0.2654], ["Si", "2a", 0, 0, 0.5201], ["Si", "4b", 0, 0.5, 0.0201]], "relaxed_in": "r²SCAN", "starting_structure": "a calculated one from the Alexandria database"}, "ground_state": {"method": "r²SCAN", "program": "dft", "energy_above_hull_meV_per_atom": 139, "magnetic_order": "antiferromagnetic", "kind_of_order_is_decided_in_this_method": false}, "notes_on_the_results": {"notes": ["The plasma frequency is 1.90 eV in the ab plane and 1.48 along c, with a root mean square of 1.77. On their own k-mesh, these sums have 0.61 states per eV and atom at the Fermi level.", "The resistivity times λ is 22.7 × 10⁻¹⁶ Ω m² in the ab plane and 39.9 along c, with a harmonic mean of 26.6.", "The remaining notes are on the crystal's structure and ground state.", "The crystal's relaxation began in space group Im-3m with 8 atoms in the primitive cell, and didn't keep that symmetry.", "The crystal lies 139 meV per atom above another structure of this formula, a measured one (COD 9016260) in space group P6_3/mcm.", "The magnetic order is undecided, since the lowest states are too close to rank with confidence."]}, "run_times": {"this_property": ["r²SCAN single point with band energies, 8 runs (16 atoms, 490 k-points, spin-polarised): from 22 s (bands at 50 k-points) to 80 s (bands at 320 k-points) on 16 vCPUs (AMD EPYC), summing to 7.4 min.", "BoltzTraP2, band interpolation and Boltzmann transport, 4 runs (16 atoms, 16 bands): from 5 s (50 irreducible k-points) to 10 s (686 irreducible k-points) on 4 vCPUs (AMD EPYC), summing to 27 s.", "Together these used 2.0 vCPU-hours."]}}